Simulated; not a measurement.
{"formula": "CsBaNbS4", "space_group": "P2_1/m", "property": "relaxed structure and formation energy", "method": {"name": "r²SCAN+rVV10", "program": "dft"}, "notes": ["A learned potential took the relaxation's first steps, and DFT finished it. No distortion of lower symmetry was looked for, except any that an order of spins or orbitals brings, so the crystal may be unstable against one.", "The hull is built from a list of measured and predicted phases of these elements, in the same method. Most of those were relaxed by a learned potential and then loosely by DFT, which in a few left the potential's cell as it was.", "In our tests the cohesive energies of 22 transition metals missed by 0.4 eV per atom on average, and a compound carries its elements' errors in proportion.", "A label such as S1 counts that element's sites, in the structure's order.", "The formation energy is relative to bcc Cs, bcc Ba, bcc Nb and orthorhombic S₈.", "The gap in r²SCAN+rVV10 is typically 20 to 30% too narrow, by our tests."], "structure": {"cell": {"a": 7.017, "b": 7.012, "c": 9.679, "beta": 109.16}, "sites": [["Cs", "2e", 0.1864, 0.25, 0.4219], ["Ba", "2e", 0.2744, 0.25, 0.9611], ["Nb", "2e", 0.6893, 0.25, 0.8021], ["S", "2e", 0.8694, 0.25, 0.046], ["S", "2e", 0.9006, 0.25, 0.6678], ["S", "4f", 0.5186, 0.0069, 0.2437]], "relaxed_in": "r²SCAN+rVV10", "before_relaxation": {"source": "a calculated one from the Alexandria database", "space_group": "P2_1/m", "cell": {"a": 7.427, "b": 7.107, "c": 9.708, "beta": 106.68}, "sites": [["Cs", "2e", 0.2185, 0.25, 0.4341], ["Ba", "2e", 0.2646, 0.25, 0.9484], ["Nb", "2e", 0.7118, 0.25, 0.8175], ["S", "2e", 0.8874, 0.25, 0.0535], ["S", "2e", 0.905, 0.25, 0.6707], ["S", "4f", 0.4866, 0.004, 0.2231]]}}, "values": {"formation_energy_eV_per_atom": -1.706, "energy_above_hull_meV_per_atom": 23, "cohesive_energy_eV_per_atom": 4.86, "band_gap_eV": 2.61, "gap_is_direct": false, "least_direct_gap_eV": 2.69, "density_g_per_cm3": 3.63, "volume_Å3_per_atom": 32.13, "magnetic_order": "none", "dimensions_of_bonding": 3, "is_polar": false, "nearest_neighbours_Å": {"Nb–S": 2.27, "Ba–S": 3.17, "Cs–S": 3.58}, "neighbours": {"Cs": "8 S at 3.58 to 3.74 Å", "Ba": "8 S at 3.17 to 3.64 Å [1 more S at 3.98 Å]", "Nb": "4 S (3 at 2.27 and 1 at 2.28 Å) [NbS₄ tetrahedron, angles 105 to 113°]", "S1": "1 Nb at 2.28 Å, 3 Ba (1 at 3.21 and 2 at 3.64 Å) and 1 Cs at 3.59 Å", "S2": "1 Nb at 2.27 Å, 1 Ba at 3.17 Å and 3 Cs (1 at 3.58 and 2 at 3.62 Å)", "S3": "1 Nb at 2.27 Å, 2 Ba at 3.20 and 3.34 Å and 2 Cs at 3.69 and 3.74 Å"}, "shortest_distances_of_other_pairs_Å": {"Ba–Nb": 3.71}, "lowest_mixture_of_other_formulas": [{"formula": "Cs3NbS4", "space_group": "Pnma", "share_of_atoms": 0.381, "formation_energy_eV_per_atom": -1.522, "structure_is_from": "Alexandria"}, {"formula": "Ba8Nb7S24", "space_group": "P2_1/c", "share_of_atoms": 0.371, "formation_energy_eV_per_atom": -1.746, "structure_is_from": "the Materials Project"}, {"formula": "Ba3Nb2S9", "space_group": "P2_1/c", "share_of_atoms": 0.2, "formation_energy_eV_per_atom": -1.677, "structure_is_by_analogy": true}, {"formula": "BaS", "space_group": "Fm-3m", "share_of_atoms": 0.048, "formation_energy_eV_per_atom": -2.448, "structure_is_from": "the Materials Project"}], "energy_above_that_mixture_meV_per_atom": -26}, "notes_on_the_results": {"notes": ["Through its 8 S, Ba shares edges with 4 Ba and 4 Nb, and corners with 2 Ba. Through its 4 S, Nb shares edges with 4 Ba. That count leaves out Cs.", "The crystal lies 23 meV per atom above another structure of this formula, one built by analogy with a form of KBaNbS₄, in space group Pnma. That structure has a formation energy of −1.729 eV per atom and 30.1 Å³ per atom, and is listed with 28 atoms in its primitive cell. On its own mesh of k-points, that structure's gap is 2.4 eV in r²SCAN+rVV10.", "No moments survive from a start with parallel spins.", "The band gap is indirect, from a point near k = (0.4, 0, −0.66) to Γ. The least direct gap lies at a point near k = (0.18, 0, −0.08). Here k is in the reciprocal axes of the conventional cell."], "on_the_method": {"known_error": "On compounds with a large volume per atom in our tests, it missed measured formation enthalpies by 0.06 eV per atom and volumes by 1.7% on average. Its competing phases and elements may have used any of our builds. Put on one zero, their energies agreed within 0.13 meV per atom in nine of ten, but about one magnetic run in fifty ended in another state."}}, "run_times": {"relaxation_and_ground_state": ["The learned potential PET-MAD, first guess at the structure, which DFT may not use (14 atoms): 10 s on 4 vCPUs (Intel Xeon).", "r²SCAN+rVV10 single point (14 atoms, 24 k-points, spin-polarised): 39 s on 4 vCPUs (Intel Xeon).", "r²SCAN+rVV10 single point (14 atoms, 90 k-points): 12 s on 16 vCPUs (Intel Xeon).", "r²SCAN+rVV10 relaxation (14 atoms, 24 k-points, 6 steps): 14 s on 16 vCPUs (Intel Xeon).", "r²SCAN+rVV10 single point with band energies, 3 runs (14 atoms, 24 k-points): from 5 s (bands at 32 k-points) to 16 s (bands at 40 k-points) on 16 vCPUs, summing to 35 s.", "r²SCAN+rVV10 single point with band energies (14 atoms, 24 k-points, bands at 10 k-points): 19 s on 4 vCPUs (Intel Xeon).", "Together these used 21 vCPU-minutes."]}}